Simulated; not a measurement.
{"formula": "TlPb3Br7", "space_group": "C2/m", "property": "refractive index and optical absorption", "method": {"name": "r²SCAN with spin–orbit coupling, by independent particles, with the shift that would give HSE06's gap without the coupling, and without excitons, local fields or phonons", "program": "dft", "known_error": "In our tests it missed 15 measured gaps of compounds of Tl, Pb or Bi by 0.4 eV on average, mostly too low, and eight refractive indices were 4% too high."}, "notes": ["Each transition is smeared by 0.1 eV, which limits how well an onset is placed.", "In our tests on five halides of Tl or Pb, HSE06's gap with the coupling was 0.4 to 1.0 eV narrower than the measured one.", "The remaining notes are on the crystal's structure and ground state.", "Without spin–orbit coupling, the gap in r²SCAN+rVV10 of a halide of Tl or Pb is typically about 10% too narrow.", "With spin–orbit coupling a gap in r²SCAN+rVV10 is usually too narrow, so it needn't be nearer the real one than the gap without."], "values": {"refractive_index_at_long_wavelengths": 2.36, "electronic_permittivity": 5.57, "refractive_index_at_589_nm": 2.56, "refractive_index_at_589_nm_by_polarisation": {"at 18° from c": 2.46, "at 35° from a": 2.53, "along b": 2.68}, "birefringence_at_long_wavelengths": 0.141, "birefringence_at_589_nm": 0.22, "abbe_number": 7.7, "onset_of_direct_absorption_at_1_per_μm_eV": 2.99, "onset_above_band_gap_eV": 0.17, "onset_of_direct_absorption_at_10_per_μm_eV": 3.06, "direct_absorption_at_589_nm_per_μm": 0, "efficiency_of_an_ideal_solar_cell_0.5_μm_thick_by_direct_absorption_percent": 4.4}, "structure": {"cell": {"a": 9.454, "b": 11.163, "c": 7.215, "beta": 107.24}, "sites": [["Tl", "2a", 0, 0, 0], ["Pb", "2b", 0, 0.5, 0], ["Pb", "4h", 0, 0.2701, 0.5], ["Br", "2c", 0, 0, 0.5], ["Br", "4i", 0.338, 0, 0.2976], ["Br", "8j", 0.1787, 0.2913, 0.2138]], "relaxed_in": "r²SCAN+rVV10", "starting_structure": "a calculated one from the Alexandria database"}, "ground_state": {"method": "r²SCAN+rVV10", "program": "dft", "energy_above_hull_meV_per_atom": 58, "magnetic_order": "none"}, "notes_on_the_results": {"notes": ["Every transition is moved up by 0.43 eV, which without the coupling would make the least direct gap 3.53 eV, as in HSE06. The coupling narrows r²SCAN's least direct gap by 0.54 eV, to 2.55 eV, which the shift makes 2.99 eV. It narrows r²SCAN's band gap by 0.53 eV, and the same change turns the 3.35 eV in HSE06 into 2.82 eV.", "All polarisations reach 1 per μm together, at 2.99 eV.", "Up to 10 eV, the mean ε₂, smoothed by 0.1 eV, has a peak of 7.4 at 5.0 eV.", "Sunlight (AM1.5G) offers 2.9 mA/cm² above the band gap of 2.82 eV, of which a film 500 nm thick on a mirror, with no reflection at its front, absorbs 1.9 by direct transitions. With only the radiative loss of a perfect absorber with that gap, a film's efficiency would be 4.4%.", "Without the coupling, by the same functional and shift, absorption would reach 1 per μm at 3.53 eV, which is 0.18 eV above its band gap of 3.35 eV; the spread between polarisations would be 0.24 eV; the index at 589 nm would be 2.41; the Abbe number would be 12.8; a film's efficiency would be 1.1%."]}, "run_times": {"this_property": ["r²SCAN single point, 2 runs (11 atoms): 9 s (24 k-points) and 30 s (5×5×5 k-mesh) on 4 vCPUs (Intel Xeon).", "r²SCAN single point with band energies, 3 runs (11 atoms, 24 k-points): from 8 s (bands at 76 k-points) to 14 s (bands at 51 k-points) on 16 vCPUs (Intel Xeon), summing to 32 s.", "HSE06 single point with band energies (11 atoms, 24 k-points, bands at 5 k-points): 10 s on 16 vCPUs (AMD EPYC).", "r²SCAN+SOC single point with band energies (11 atoms, 24 k-points, with a search for the band edges over many further k-points): 6 s on 16 vCPUs (AMD EPYC).", "r²SCAN+SOC single point with independent-particle optics (11 atoms, 36 k-points, 972-point k-mesh for the optics, 230 bands): 4.0 min on 16 vCPUs (AMD EPYC).", "r²SCAN single point with independent-particle optics (11 atoms, 36 k-points, 972-point k-mesh for the optics, 115 bands): 75 s on 16 vCPUs (Intel Xeon).", "r²SCAN single point with independent-particle optics (11 atoms, 48 k-points, 24-point k-mesh for the optics, 115 bands, k·p interpolation between the k-points): 94 s on 4 vCPUs (Intel Xeon).", "Together these used 1.8 vCPU-hours."]}}